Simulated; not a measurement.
{"formula": "Mg6Pd2Cu", "space_group": "P-3m1", "property": "relaxed structure and formation energy", "method": {"name": "r²SCAN", "program": "dft", "known_error": "On alloys and other crystals with few anions or none in our tests, it missed measured formation enthalpies by 0.05 eV per atom and volumes by 1.5% on average. Its competing phases and elements may have used any of our builds. Put on one zero, their energies agreed within 0.13 meV per atom in nine of ten, but about one magnetic run in fifty ended in another state."}, "notes": ["A learned potential took the relaxation's first steps, and DFT finished it. No distortion of lower symmetry was looked for, except any that an order of spins or orbitals brings, so the crystal may be unstable against one.", "The hull is built from a list of measured and predicted phases of these elements, in the same method. Most of those were relaxed by a learned potential and then loosely by DFT, which in a few left the potential's cell as it was.", "In our tests the cohesive energies of 22 transition metals missed by 0.4 eV per atom on average, and a compound carries its elements' errors in proportion.", "The states at the Fermi level are averaged over about 0.1 eV.", "A label such as Mg1 counts that element's sites, in the structure's order.", "The formation energy is relative to hcp Mg, fcc Pd (ferromagnetic in r²SCAN, unlike the real metal; the moments lower that metal by about 10 meV per Pd atom) and fcc Cu.", "Our list of phases has no other structure of this formula, so none was compared."], "values": {"formation_energy_eV_per_atom": -0.339, "energy_above_hull_meV_per_atom": 51, "cohesive_energy_eV_per_atom": 2.82, "band_gap_eV": 0.0, "states_at_fermi_level_per_eV_per_atom": 0.34, "unenhanced_sommerfeld_coefficient_mJ_per_K2_per_mol_of_atoms": 0.81, "density_g_per_cm3": 4.48, "volume_Å3_per_atom": 17.39, "magnetic_order": "none", "dimensions_of_bonding": 3, "is_polar": false, "nearest_neighbours_Å": {"Mg–Cu": 2.56, "Mg–Pd": 2.69}, "neighbours": {"Mg1": "1 Cu at 2.56 Å, 3 Pd at 2.69 Å and 6 Mg (3 at 2.91 and 3 at 3.20 Å)", "Mg2": "3 Cu at 2.76 Å, 4 Pd (1 at 2.84 and 3 at 2.95 Å) and 7 Mg (1 at 2.98, 3 at 3.06 and 3 at 3.20 Å)", "Mg3": "4 Pd (1 at 2.76 and 3 at 3.14 Å) and 7 Mg (3 at 2.86, 3 at 2.91 and 1 at 2.98 Å)", "Pd": "11 Mg at 2.69 to 3.14 Å", "Cu": "8 Mg (2 at 2.56 and 6 at 2.76 Å) [cube]"}, "shortest_distances_of_other_pairs_Å": {"Pd–Cu": 3.36}, "lowest_mixture_of_other_formulas": [{"formula": "Mg5Pd2", "space_group": "P6_3/mmc", "share_of_atoms": 0.729, "formation_energy_eV_per_atom": -0.468, "structure_is_from": "the Materials Project"}, {"formula": "Mg8PdCu3", "space_group": "P2", "share_of_atoms": 0.167, "formation_energy_eV_per_atom": -0.213, "structure_is_by_analogy": true}, {"formula": "MgCu2", "space_group": "Fd-3m", "share_of_atoms": 0.104, "formation_energy_eV_per_atom": -0.126, "structure_is_from": "the Materials Project"}], "energy_above_that_mixture_meV_per_atom": 51}, "structure": {"cell": {"a": 4.59, "c": 8.578}, "sites": [["Mg", "2c", 0, 0, 0.2984], ["Mg", "2d", "1/3", "2/3", 0.0894], ["Mg", "2d", "1/3", "2/3", 0.4373], ["Pd", "2d", "1/3", "2/3", 0.7588], ["Cu", "1a", 0, 0, 0]], "relaxed_in": "r²SCAN", "before_relaxation": {"source": "a calculated one from the Alexandria database", "space_group": "P-3m1", "cell": {"a": 4.632, "c": 8.61}, "sites": [["Mg", "2c", 0, 0, 0.3], ["Mg", "2d", "1/3", "2/3", 0.0895], ["Mg", "2d", "1/3", "2/3", 0.4379], ["Pd", "2d", "1/3", "2/3", 0.7589], ["Cu", "1a", 0, 0, 0]]}}, "notes_on_the_results": {"notes": ["No lower state came from starting with parallel spins."]}, "run_times": {"relaxation_and_ground_state": ["The learned potential PET-MAD, first guess at the structure, which DFT may not use (9 atoms): 13 s on 4 vCPUs (AMD EPYC).", "r²SCAN single point, 5 runs (9 atoms): from 6 s (243 k-points, light settings) to 13 s (726 k-points) on 4 vCPUs (AMD EPYC), summing to 52 s.", "r²SCAN relaxation, 2 runs (9 atoms, 5 steps): 7 s (288 k-points) and 11 s (726 k-points) on 16 vCPUs (AMD EPYC).", "r²SCAN single point with band energies (9 atoms, 375 k-points, bands at 178 k-points): 10 s on 16 vCPUs (AMD EPYC).", "Together these used 12 vCPU-minutes."]}}